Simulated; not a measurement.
{"formula": "BaSbO3", "space_group": "R-3", "property": "relaxed structure and formation energy", "method": {"name": "r²SCAN", "program": "dft", "known_error": "On oxides and halides in our tests, it missed measured formation enthalpies by 0.07 eV per atom and volumes by 1% on average. Its competing phases and elements may have used any of our builds. Put on one zero, their energies agreed within 0.13 meV per atom in nine of ten, but about one magnetic run in fifty ended in another state."}, "notes": ["A learned potential took the relaxation's first steps, and DFT finished it. No distortion of lower symmetry was looked for, except any that an order of spins or orbitals brings, so the crystal may be unstable against one.", "The values with spin–orbit coupling rest on a further run, with no atom moved. All the others leave it out.", "The hull is built from a list of measured and predicted phases of these elements, in the same method. Most of those were relaxed by a learned potential and then loosely by DFT, which in a few left the potential's cell as it was.", "A label such as Sb1 counts that element's sites, in the structure's order.", "The formation energy is relative to bcc Ba, rhombohedral Sb and O₂ molecules."], "structure": {"cell": {"a": 6.007, "c": 14.652}, "sites": [["Ba", "6c", 0, 0, 0.2502], ["Sb", "3a", 0, 0, 0], ["Sb", "3b", 0, 0, 0.5], ["O", "18f", 0.0192, 0.4816, 0.2457]], "relaxed_in": "r²SCAN", "before_relaxation": {"source": "a calculated one from the Open Quantum Materials Database", "space_group": "R-3", "cell": {"a": 6.016, "c": 14.643}, "sites": [["Ba", "6c", 0, 0, 0.2505], ["Sb", "3a", 0, 0, 0], ["Sb", "3b", 0, 0, 0.5], ["O", "18f", 0.0175, 0.4748, 0.2463]]}}, "values": {"formation_energy_eV_per_atom": -2.199, "energy_above_hull_meV_per_atom": 69, "cohesive_energy_eV_per_atom": 4.82, "band_gap_eV": 1.06, "gap_is_direct": false, "least_direct_gap_eV": 2.13, "density_g_per_cm3": 6.68, "volume_Å3_per_atom": 15.26, "magnetic_order": "none", "formation_energy_with_spin_orbit_eV_per_atom": -2.19, "band_gap_with_spin_orbit_eV": 1.04, "least_direct_gap_with_spin_orbit_eV": 2.11, "dimensions_of_bonding": 3, "is_polar": false, "nearest_neighbours_Å": {"Sb–O": 2.01, "Ba–O": 2.84}, "neighbours": {"Ba": "12 O at 2.84 to 3.17 Å [BaO₁₂ cuboctahedron]", "Sb1": "6 O at 2.24 Å [SbO₆ octahedron]", "Sb2": "6 O at 2.01 Å [SbO₆ octahedron]", "O": "2 Sb at 2.01 and 2.24 Å (171° apart) and 4 Ba at 2.84 to 3.17 Å"}, "shortest_distances_of_other_pairs_Å": {"Ba–Sb": 3.66}, "lowest_mixture_of_other_formulas": [{"formula": "Ba2Sb2O5", "space_group": "Pnma", "share_of_atoms": 0.45, "formation_energy_eV_per_atom": -2.276, "structure_is_from": "the Materials Project"}, {"formula": "BaSb2O6", "space_group": "P-31m", "share_of_atoms": 0.3, "formation_energy_eV_per_atom": -2.075, "structure_is_from": "the Materials Project"}, {"formula": "Ba4Sb2O9", "space_group": "P6_3/m", "share_of_atoms": 0.25, "formation_energy_eV_per_atom": -2.485, "structure_is_by_analogy": true}], "energy_above_that_mixture_meV_per_atom": 69}, "measured": ["Measured on BaSbO3 (breathing-distorted cubic perovskite, Fm-3m): smallest direct gap 2.54 eV (powder, 300 K, diffuse reflectance spectroscopy)."], "notes_on_the_results": {"notes": ["Through its 12 O, Ba shares faces with 6 Ba and 8 Sb, and corners with 12 Ba. Through its 6 O, each Sb shares faces with 8 Ba, and corners with 6 Sb (Sb–O–Sb 171°).", "Another structure of this formula, one built by analogy with a form of BaBiO₃, in space group C2/m, is level with the crystal, and has nearly the same volume.", "The relaxed crystal is itself among the listed phases, one built by analogy with a form of BaBiO₃.", "No moments survive from a start with parallel spins.", "The band gap is indirect, from a point near k = (0.14, 0.5, 0.71) to the zone-boundary point k = (0.5, 0, 0.5). The least direct gap lies at the zone-boundary point k = (0.5, 0, 0.5). Here k is in the reciprocal axes of the conventional cell.", "At its size, the gap in r²SCAN is typically 20 to 40% too narrow, by our tests, and can be under half the real one."]}, "run_times": {"relaxation_and_ground_state": ["The learned potential PET-MAD, first guess at the structure, which DFT may not use (10 atoms): 15 s on 4 vCPUs (AMD EPYC).", "r²SCAN single point, 3 runs (10 atoms): from 9 s (50 k-points) to 22 s (7×7×7 k-mesh) on 4 vCPUs (AMD EPYC), summing to 47 s.", "r²SCAN relaxation, 2 runs (10 atoms, 5×5×5 k-mesh): 16 s (7 steps) and 19 s (6 steps) on 4 vCPUs (AMD EPYC).", "r²SCAN single point with band energies, 3 runs (10 atoms, 4×4×4 k-mesh): from 11 s (bands at 15 k-points) to 20 s (bands at 82 k-points) on 4 vCPUs (AMD EPYC), summing to 50 s.", "r²SCAN+SOC single point with band energies (10 atoms, 50 k-points, bands at 9 k-points): 18 s on 4 vCPUs (AMD EPYC).", "Together these used 11 vCPU-minutes."]}}